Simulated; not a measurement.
{"formula": "Rb3Tl3ZnF8", "space_group": "R-3m", "property": "electric field gradients and quadrupole couplings", "method": {"name": "r²SCAN", "program": "dft", "known_error": "In our tests on 74 crystals, 83 quadrupole couplings of various elements lay typically 10% from the measured ones, and within 25% four times in five, though small ones can be far off."}, "notes": ["The gradients are for atoms at rest. Vzz is the tensor's principal value of largest size. A coupling is the size of eQVzz/h, for the isotope's tabulated quadrupole moment Q (Stone, IAEA, INDC(NDS)-0833, 2021). A site's number counts its element's sites in the structure's order.", "Spin–orbit coupling is left out, which can move the gradients at and beside Tl. In our tests it moved some heavy elements' by next to nothing, and Bi's in Bi₂Se₃ by over half.", "We haven't compared a gradient at Tl with measurement, so the known error doesn't cover it.", "The remaining notes are on the crystal's structure and ground state.", "Without spin–orbit coupling, the gap in r²SCAN of a halide of Tl or Pb is typically about 10% too narrow.", "With spin–orbit coupling a gap in r²SCAN is usually too narrow, so it needn't be nearer the real one than the gap without."], "values": {"sites": {"Rb": {"Vzz_1e21_V_per_m2": 7.7, "asymmetry": 0.61, "isotope": "87Rb", "quadrupole_coupling_size_MHz": 24.9, "highest_NQR_line_MHz": 13.2}, "Tl": {"Vzz_1e21_V_per_m2": 11.9, "asymmetry": 0.49}, "Zn": {"Vzz_1e21_V_per_m2": -0.26, "asymmetry": 0.0, "Vzz_axis": "along c", "isotope": "67Zn", "quadrupole_coupling_size_MHz": 0.765, "highest_NQR_line_MHz": 0.229}, "F1": {"Vzz_1e21_V_per_m2": -0.14, "asymmetry": 0.0}, "F2": {"Vzz_1e21_V_per_m2": 4.72, "asymmetry": 0.05}}}, "structure": {"cell": {"a": 7.721, "c": 18.848}, "sites": [["Rb", "9d", 0.5, 0, 0.5], ["Tl", "9e", 0.5, 0, 0], ["Zn", "3b", 0, 0, 0.5], ["F", "6c", 0, 0, 0.2501], ["F", "18h", 0.1266, 0.8734, 0.5638]], "relaxed_in": "r²SCAN", "starting_structure": "a calculated one from the Alexandria database"}, "ground_state": {"method": "r²SCAN", "program": "dft", "energy_above_hull_meV_per_atom": 71, "magnetic_order": "none"}, "run_times": {"this_property": ["r²SCAN single point with electric field gradients (15 atoms, 5×5×5 k-mesh): 9 s on 4 vCPUs (AMD EPYC)."]}}